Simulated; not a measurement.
{"formula": "Tl2Ag2PuTe4", "space_group": "C2/m", "property": "magnetic ground state among collinear orders", "method": {"name": "r²SCAN+rVV10", "program": "dft", "known_error": "On compounds of Ce, Yb and the actinides in our tests, it told rightly whether a magnet has a net moment or is an antiferromagnet in 29 of 41, and gave moments to 30 of 43 that have no magnetic order."}, "notes": ["The moments are spins alone, and a site's is that within a sphere whose radius is about 0.4 of its atom's shortest bond.", "A label such as Te1 counts that element's sites, in the structure's order.", "The values with spin–orbit coupling rest on a further run, with no atom moved and the spins started along c. All the others leave it out. A small change in an actinide's spin doesn't show that the coupling matters little.", "A partly filled 5f shell has several states in r²SCAN, and a calculation can end in one that is up to 0.1 eV per atom above the lowest, with another gap and another ranking of the magnetic orders.", "The moments on plutonium are the spins alone, without the orbital moment, which opposes the spin and is usually as large or larger. The real moments on plutonium, and their order, may be quite different, or they may vanish. With five 5f electrons plutonium's real moment is about 1 μB at most, and with six it is zero, so a larger spin here doesn't mean a larger real moment.", "The fillings of the 5f orbitals in these states weren't compared, so some of the difference between them may not be a coupling of the spins."], "caution": "Some of these results are doubtful; see the notes after them.", "structure": {"cell": {"a": 15.961, "b": 4.425, "c": 8.348, "beta": 111.06}, "sites": [["Tl", "4i", 0.1312, 0, 0.5746], ["Ag", "4i", 0.314, 0, 0.0085], ["Pu", "2a", 0, 0, 0], ["Te", "4i", 0.2021, 0, 0.215], ["Te", "4i", 0.4889, 0, 0.2487]], "relaxed_in": "r²SCAN+rVV10", "starting_structure": "a calculated one from the Alexandria database"}, "values": {"magnetic_order": "antiferromagnetic", "kind_of_order_is_decided_in_this_method": true, "net_moment_μB_per_formula_unit": 0.0, "site_moments_μB": {"Pu": [4.72, -4.72], "Te1": [0.08, -0.08]}, "with_spin_orbit": {"sizes_of_spin_moments_μB": {"Pu": 4.49}}, "without_it_on_the_same_k_points": {"sizes_of_spin_moments_μB": {"Pu": 4.72}}, "list_of_orders": [{"order": "the ground state's order (spins opposed in all of the Pu–Pu pairs at 4.38 Å, half at 8.24 Å and all at 8.43 Å)", "energy_meV_per_magnetic_atom": -48}, {"order": "spins opposed in all of the Pu–Pu pairs at 4.38 Å, half at 8.24 Å and half at 8.43 Å", "energy_meV_per_magnetic_atom": -45}, {"order": "spins opposed in all of the Pu–Pu pairs at 4.38 Å, half at 8.24 Å and none at 8.43 Å", "energy_meV_per_magnetic_atom": -37}, {"order": "spins opposed in none of the Pu–Pu pairs at 4.38 Å, all at 8.24 Å and none at 8.43 Å", "energy_meV_per_magnetic_atom": -34}, {"order": "parallel spins", "energy_meV_per_magnetic_atom": 0}]}, "ground_state": {"method": "r²SCAN+rVV10", "program": "dft", "energy_above_hull_meV_per_atom": 3}, "notes_on_the_results": {"notes": ["By their coarse meshes of k-points, the list's energies can be several meV off.", "Spins are opposed in all of the Pu–Pu pairs at 4.42 Å. The spins form alternating (1 1 −1) layers, 3.9 Å apart.", "This is the lowest state found from seven collinear starts. The list's distances and energies, per Pu, are from rougher runs with fewer k-points, on the structure relaxed from parallel spins. With the two compared states relaxed and with the full k-points, this state lies 30 meV per Pu below parallel spins. The list leaves out further states, from −23 up.", "The ground state's band edges weren't searched for again with spin–orbit coupling, so its gap with that may be too wide.", "In r²SCAN+rVV10, a gap as narrow as this crystal's is often half the real one, or less."]}}